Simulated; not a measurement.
{"material": "KTaO₃/SrZr₀.₇₅Ge₀.₂₅O₃ on SrZr₀.₇₅Ge₀.₂₅O₃(001)", "family": "junctions of perovskite oxides", "design": {"substrate": "SrZr0.75Ge0.25O3", "face": "001", "first": "KTaO3", "second": "SrZr0.75Ge0.25O3"}, "junction": "KTaO₃/SrZr₀.₇₅Ge₀.₂₅O₃ on SrZr₀.₇₅Ge₀.₂₅O₃(001)", "structure": "perovskite", "substrate": "SrZr₀.₇₅Ge₀.₂₅O₃", "face": "(001)", "method": {"program": "dft", "version": "0.2.0 for most permittivities and relaxations of superlattices", "settings": "PAW at 520 eV. Each layer is relaxed in r²SCAN as a strained bulk crystal. Its band edges are those of a dielectric-dependent hybrid, which is PBE0 with its share of exact exchange set once to the inverse of the layer's electronic permittivity in r²SCAN. r²SCAN adds the shifts from a finer k-mesh and from spin–orbit coupling. The potentials at the atoms of an r²SCAN superlattice line up the two layers, whose middles are held while the interfaces relax, and the barriers are the mean of its two interfaces'."}, "check_against_measurements": {"summary": "The barrier for holes was compared with five measured junctions (Schafranek et al., 2011; Treske et al., 2015; Baniecki et al., 2017; Kim et al., 2019; Hoffmann et al., 2026), which are too few for a verdict. Two of the five are photoemission values that their authors think 0.3 and 0.4 eV too small, and two more junctions were left out since laboratories disagree. Its mean error was 0.58 eV in a value, more than the measured values' mean size of 0.34 eV, and 0.43 eV in a change between two junctions, which beats predicting no change (0.73 eV) only through one of the five. Two barriers calculated as 1.1 eV were measured as 0.16 and 0.30 eV, and one calculated as −0.54 eV as 0.15 eV. HSE06, which hadn't been chosen beforehand, did better on the same five, with 0.37 eV in a value and 0.16 eV in a change. The barrier for electrons did worse than predicting no change, with a mean error of 1.2 eV on six junctions, whose values were derived from valence offsets and gaps, or from tunnelling fits that their authors call underestimates (Kim et al., 2017 and 2019; Cho et al., 2021). Alloys and the gaps are unchecked.", "properties": {"barrier for holes": {"bar": "missed, with too few cases, an error in a change of 0.43 eV, against a bar of 0.35 and 0.73 for predicting no change, and an error in a value of 0.58 eV, against a bar of 0.17", "least_change_taken_as_resolved": "0.75 eV"}}, "failed": {"barrier for electrons": "an error in a change of 0.83 eV, against a bar of 0.13 and 0.27 for predicting no change"}}, "warnings": "An alloy is one small ordered cell, the interfaces are undoped, and the atoms don't vibrate. Whether a layer could be grown, or would relax its strain, separate or take another structure, is untested. Each bulk layer keeps a centre of inversion, so a ferroelectric is calculated unpolarised. The superlattice's free planes can polarise. In five junctions with a titanate, barring their moves in the plane changed the r²SCAN line-up by up to 0.05 eV. Relaxed in the DFT code's r²SCAN, eleven alloys' lattice constants lay from 0.1% below to 0.8% above the interpolated ones, so an alloy's strains can be out by that much. Two B cations in equal amounts are in rock-salt order, whose gap may be far from a random alloy's. The layers share an AO plane at one interface and a BO₂ plane at the other, and the barriers are the mean of the two. Those planes leave no charge even where the cations' valences differ, so any electron gas is left out.", "definitions": "The barrier for electrons is the second layer's conduction edge less the first's, and that for holes is the first's valence edge less the second's. Of the four methods, the last is the result, and the only one that the check against measurements speaks of. The substrate only sets the lattice in the plane. Strain is positive under tension, against a lattice that in an alloy is interpolated linearly between calculated ones.", "barriers_from_the_first_layer_into_the_second_eV": {"r²SCAN": {"electrons": 1.894, "holes": -0.127}, "HSE06": {"electrons": 1.927, "holes": -0.068}, "dielectric-dependent hybrid": {"electrons": 2.033, "holes": 0.148}, "that hybrid with spin–orbit coupling": {"electrons": 2.17, "holes": 0.145}}, "calculated_alignment": "straddling (type I)", "layers": [{"material": "KTaO₃", "is_an_ordered_model_of_an_alloy": false, "strains_along_the_cell_vectors_in_the_plane_percent": [1.08, 1.08], "principal_strains_in_the_plane_percent": [1.08, 1.08], "strain_along_the_growth_percent": -0.37, "mean_bonds_A": {"Ta–O": 2.007}, "mean_B_O_B_angles_degrees": {"in the plane": 180.0, "across the plane": 180.0}, "electronic_permittivity_r2scan": 4.94, "share_of_exact_exchange": 0.202, "orbitals_of_the_edges_r2scan": {"valence": {"O 2p": 1.0}, "conduction": {"Ta 5d": 1.0}}, "gap_eV": {"r²SCAN": 2.548, "HSE06": 3.495, "dielectric-dependent hybrid": 3.822, "that hybrid with spin–orbit coupling": 3.682}, "structure_before_relaxing_A": {"symbols": ["O", "O", "O", "O", "O", "O", "O", "O", "O", "O", "O", "O", "Ta", "Ta", "Ta", "Ta", "K", "K", "K", "K"], "cell": [[5.704, 0.0, 0.0], [0.0, 5.704, 0.0], [0.0, 0.0, 7.928686]], "positions": [[1.2834, 1.5686, -0.198227], [4.1354, 1.2834, 0.198227], [1.5686, 4.4206, -0.198227], [4.4206, 4.1354, 0.198227], [0.285185, 0.0, 1.982171], [2.566815, 2.852, 1.982171], [1.2834, 1.5686, 4.16257], [4.1354, 1.2834, 3.766116], [1.5686, 4.4206, 4.16257], [4.4206, 4.1354, 3.766116], [-0.285185, 0.0, 5.946514], [3.137185, 2.852, 5.946514], [0.0, 0.0, 0.0], [2.852, 2.852, 0.0], [0.0, 0.0, 3.964343], [2.852, 2.852, 3.964343], [2.852, 0.0, 1.982171], [0.0, 2.852, 1.982171], [2.852, 0.0, 5.946514], [0.0, 2.852, 5.946514]]}, "structure_after_relaxing_A": {"symbols": ["O", "O", "O", "O", "O", "O", "O", "O", "O", "O", "O", "O", "Ta", "Ta", "Ta", "Ta", "K", "K", "K", "K"], "cell": [[5.704, 0.0, 0.0], [0.0, 5.704, 0.0], [0.0, 0.0, 7.950139]], "positions": [[1.425997, 1.425993, 7.949926], [4.277997, 1.426007, 0.000213], [1.426003, 4.277993, 7.949926], [4.278003, 4.278007, 0.000213], [0.000313, 1.6e-05, 1.987535], [2.851687, 2.852016, 1.987535], [1.425997, 1.425993, 3.975283], [4.277997, 1.426007, 3.974856], [1.426003, 4.277993, 3.975283], [4.278003, 4.278007, 3.974856], [5.703687, -1.6e-05, 5.962604], [2.852313, 2.851984, 5.962604], [-0.0, -0.0, 0.0], [2.852, 2.852, 0.0], [-0.0, -0.0, 3.97507], [2.852, 2.852, 3.97507], [2.852034, -8.9e-05, 1.987535], [-3.4e-05, 2.851911, 1.987535], [2.851966, 8.9e-05, 5.962604], [3.4e-05, 2.852089, 5.962604]]}}, {"material": "SrZr₀.₇₅Ge₀.₂₅O₃", "is_an_ordered_model_of_an_alloy": true, "strains_along_the_cell_vectors_in_the_plane_percent": [0.0, 0.0], "principal_strains_in_the_plane_percent": [-0.0, -0.0], "strain_along_the_growth_percent": 0.69, "mean_bonds_A": {"Zr–O": 2.087, "Ge–O": 1.935}, "mean_B_O_B_angles_degrees": {"in the plane": 162.1, "across the plane": 165.9}, "electronic_permittivity_r2scan": 4.21, "share_of_exact_exchange": 0.238, "orbitals_of_the_edges_r2scan": {"valence": {"O 2p": 0.997}, "conduction": {"O 2p": 0.074, "Zr 4d": 0.919}}, "gap_eV": {"r²SCAN": 4.314, "HSE06": 5.355, "dielectric-dependent hybrid": 6.003, "that hybrid with spin–orbit coupling": 5.997}, "structure_before_relaxing_A": {"symbols": ["O", "O", "O", "O", "O", "O", "O", "O", "O", "O", "O", "O", "Zr", "Zr", "Zr", "Ge", "Sr", "Sr", "Sr", "Sr"], "cell": [[5.704, 0.0, 0.0], [0.0, 5.704, 0.0], [0.0, 0.0, 8.066]], "positions": [[1.2834, 1.5686, -0.201667], [4.1354, 1.2834, 0.201667], [1.5686, 4.4206, -0.201667], [4.4206, 4.1354, 0.201667], [0.285176, 0.0, 2.0165], [2.566824, 2.852, 2.0165], [1.2834, 1.5686, 4.234667], [4.1354, 1.2834, 3.831333], [1.5686, 4.4206, 4.234667], [4.4206, 4.1354, 3.831333], [-0.285176, 0.0, 6.0495], [3.137176, 2.852, 6.0495], [0.0, 0.0, 0.0], [2.852, 2.852, 0.0], [0.0, 0.0, 4.033], [2.852, 2.852, 4.033], [2.852, 0.0, 2.0165], [0.0, 2.852, 2.0165], [2.852, 0.0, 6.0495], [0.0, 2.852, 6.0495]]}, "structure_after_relaxing_A": {"symbols": ["O", "O", "O", "O", "O", "O", "O", "O", "O", "O", "O", "O", "Zr", "Zr", "Zr", "Ge", "Sr", "Sr", "Sr", "Sr"], "cell": [[5.704, 0.0, 0.0], [0.0, 5.704, 0.0], [-0.000727, -0.019765, 8.121657]], "positions": [[1.103096, 1.734614, 7.893827], [3.937661, 1.091205, 0.037971], [1.765612, 4.59303, 8.083686], [4.600177, 3.94962, 0.22783], [0.207848, 0.17527, 2.043218], [2.663275, 2.723356, 2.138361], [1.518492, 1.448878, 4.281746], [4.247744, 1.512558, 4.024844], [1.455529, 4.171677, 4.096813], [4.184781, 4.235357, 3.839911], [5.495425, -0.195035, 6.078439], [3.039999, 2.960879, 5.983296], [-0.0, 0.0, -0.0], [2.852, 2.852, -0.0], [-0.000363, -0.009883, 4.060829], [2.851637, 2.842117, 4.060829], [2.842935, -0.014731, 2.101737], [0.030346, 2.803285, 2.134072], [2.860338, -0.005034, 6.019921], [-0.031073, 2.88095, 5.987585]]}}], "superlattice": {"thicknesses_A": {"KTaO₃": 21.9, "SrZr₀.₇₅Ge₀.₂₅O₃": 26.4}, "atoms_held": [1, 3, 6, 8, 11, 14, 17, 20, 23, 26, 29, 31, 34, 36, 39, 42, 45, 48, 51, 53, 56, 59, 63, 66, 70, 73, 76, 79, 82, 85, 89, 92, 95, 98, 102, 105, 108, 111, 115, 118], "structure_before_relaxing_A": {"symbols": ["O", "O", "O", "O", "O", "O", "O", "O", "O", "O", "O", "O", "O", "O", "O", "O", "O", "O", "O", "O", "O", "O", "O", "O", "O", "O", "O", "O", "O", "O", "O", "O", "O", "Ta", "Ta", "Ta", "Ta", "Ta", "Ta", "Ta", "Ta", "Ta", "Ta", "Ta", "K", "K", "K", "K", "K", "K", "K", "K", "K", "K", "K", "O", "O", "O", "O", "O", "O", "O", "O", "O", "O", "O", "O", "O", "O", "O", "O", "O", "O", "O", "O", "O", "O", "O", "O", "O", "O", "O", "O", "O", "O", "O", "O", "O", "O", "O", "O", "O", "O", "O", "Zr", "Zr", "Zr", "Zr", "Zr", "Zr", "Zr", "Zr", "Zr", "Zr", "Ge", "Ge", "Ge", "Sr", "Sr", "Sr", "Sr", "Sr", "Sr", "Sr", "Sr", "Sr", "Sr", "Sr", "Sr", "Sr"], "cell": [[5.704, 0.0, 0.0], [0.0, 5.704, 0.0], [-0.002363, -0.064236, 48.258268]], "positions": [[1.423634, 1.361757, 48.258054], [1.425997, 1.425993, 7.949926], [1.425997, 1.425993, 15.900065], [4.277997, 1.426007, 7.950352], [4.277997, 1.426007, 15.900491], [1.42364, 4.213757, 48.258054], [1.426003, 4.277993, 7.949926], [1.426003, 4.277993, 15.900065], [4.278003, 4.278007, 7.950352], [4.278003, 4.278007, 15.900491], [0.000313, 1.6e-05, 1.987535], [0.000313, 1.6e-05, 9.937674], [0.000313, 1.6e-05, 17.887813], [2.851687, 2.852016, 1.987535], [2.851687, 2.852016, 9.937674], [2.851687, 2.852016, 17.887813], [1.425997, 1.425993, 3.975283], [1.425997, 1.425993, 11.925422], [1.425997, 1.425993, 19.875561], [4.277997, 1.426007, 3.974856], [4.277997, 1.426007, 11.924995], [4.277997, 1.426007, 19.875134], [1.426003, 4.277993, 3.975283], [1.426003, 4.277993, 11.925422], [1.426003, 4.277993, 19.875561], [4.278003, 4.278007, 3.974856], [4.278003, 4.278007, 11.924995], [4.278003, 4.278007, 19.875134], [5.703687, -1.6e-05, 5.962604], [-0.000313, -1.6e-05, 13.912743], [2.852313, 2.851984, 5.962604], [2.852313, 2.851984, 13.912743], [2.852313, 2.851984, 21.862882], [0.0, 0.0, -0.0], [0.0, 0.0, 7.950139], [0.0, 0.0, 15.900278], [2.852, 2.852, 7.950139], [2.852, 2.852, 15.900278], [0.0, 0.0, 3.97507], [0.0, 0.0, 11.925209], [0.0, 0.0, 19.875348], [2.852, 2.852, 3.97507], [2.852, 2.852, 11.925209], [2.852, 2.852, 19.875348], [2.852034, -8.9e-05, 1.987535], [2.852034, -8.9e-05, 9.937674], [2.852034, -8.9e-05, 17.887813], [-3.4e-05, 2.851911, 1.987535], [-3.4e-05, 2.851911, 9.937674], [-3.4e-05, 2.851911, 17.887813], [2.851966, 8.9e-05, 5.962604], [2.851966, 8.9e-05, 13.912743], [3.4e-05, 2.852089, 5.962604], [3.4e-05, 2.852089, 13.912743], [3.4e-05, 2.852089, 21.862882], [1.103641, 1.749438, 23.665466], [1.102914, 1.729673, 31.787123], [1.102187, 1.709908, 39.90878], [3.937479, 1.086264, 23.931267], [3.936752, 1.066499, 32.052924], [3.936025, 1.046734, 40.174581], [3.937661, 1.091205, 0.037971], [1.766157, 4.607854, 23.855325], [1.76543, 4.588089, 31.976982], [1.764703, 4.568324, 40.098639], [4.599995, 3.944679, 24.121126], [4.599268, 3.924914, 32.242783], [4.598541, 3.905149, 40.36444], [4.600177, 3.94962, 0.22783], [0.207666, 0.170329, 25.936514], [0.206939, 0.150564, 34.058171], [0.206212, 0.130799, 42.179828], [2.663093, 2.718415, 26.031657], [2.662366, 2.69865, 34.153314], [2.661639, 2.678885, 42.274971], [1.51831, 1.443937, 28.175042], [1.517583, 1.424172, 36.296699], [1.516856, 1.404407, 44.418356], [4.247562, 1.507617, 27.91814], [4.246835, 1.487852, 36.039797], [4.246108, 1.468087, 44.161454], [1.455347, 4.166736, 27.990109], [1.45462, 4.146971, 36.111766], [1.453893, 4.127206, 44.233423], [4.184599, 4.230416, 27.733207], [4.183872, 4.210651, 35.854864], [4.183145, 4.190886, 43.976521], [5.49597, 5.523789, 21.850078], [5.495243, 5.504024, 29.971735], [5.494516, 5.484259, 38.093392], [5.493789, 5.464494, 46.215049], [3.039817, 2.955938, 29.876592], [3.03909, 2.936173, 37.998249], [3.038363, 2.916408, 46.119906], [-0.000182, -0.004941, 23.893296], [-0.000909, -0.024706, 32.014953], [-0.001636, -0.044471, 40.13661], [2.851818, 2.847059, 23.893296], [2.851091, 2.827294, 32.014953], [2.850364, 2.807529, 40.13661], [2.852, 2.852, -0.0], [-0.000545, -0.014824, 27.954125], [-0.001272, -0.034589, 36.075782], [-0.001999, -0.054354, 44.197439], [2.851455, 2.837176, 27.954125], [2.850728, 2.817411, 36.075782], [2.850001, 2.797646, 44.197439], [2.842753, -0.019672, 25.995033], [2.842026, -0.039437, 34.11669], [2.841299, 5.644798, 42.238347], [0.030164, 2.798344, 26.027368], [0.029437, 2.778579, 34.149025], [0.02871, 2.758814, 42.270682], [2.860883, 0.00979, 21.79156], [2.860156, -0.009975, 29.913217], [2.859429, -0.02974, 38.034874], [2.858702, -0.049505, 46.156531], [5.672745, 2.876009, 29.880881], [5.672018, 2.856244, 38.002538], [5.671291, 2.836479, 46.124195]]}, "structure_after_relaxing_A": {"symbols": ["O", "O", "O", "O", "O", "O", "O", "O", "O", "O", "O", "O", "O", "O", "O", "O", "O", "O", "O", "O", "O", "O", "O", "O", "O", "O", "O", "O", "O", "O", "O", "O", "O", "Ta", "Ta", "Ta", "Ta", "Ta", "Ta", "Ta", "Ta", "Ta", "Ta", "Ta", "K", "K", "K", "K", "K", "K", "K", "K", "K", "K", "K", "O", "O", "O", "O", "O", "O", "O", "O", "O", "O", "O", "O", "O", "O", "O", "O", "O", "O", "O", "O", "O", "O", "O", "O", "O", "O", "O", "O", "O", "O", "O", "O", "O", "O", "O", "O", "O", "O", "O", "Zr", "Zr", "Zr", "Zr", "Zr", "Zr", "Zr", "Zr", "Zr", "Zr", "Ge", "Ge", "Ge", "Sr", "Sr", "Sr", "Sr", "Sr", "Sr", "Sr", "Sr", "Sr", "Sr", "Sr", "Sr", "Sr"], "cell": [[5.704, 0.0, 0.0], [0.0, 5.704, 0.0], [-0.002363, -0.064236, 48.258268]], "positions": [[1.299639, 1.40228, 47.976258], [1.425997, 1.425993, 7.949926], [1.40394, 1.419846, 15.888382], [4.277997, 1.426007, 7.950352], [4.258191, 1.434015, 15.897598], [1.476049, 4.345682, 48.061922], [1.426003, 4.277993, 7.949926], [1.404357, 4.286504, 15.889467], [4.278003, 4.278007, 7.950352], [4.258359, 4.271853, 15.899717], [0.041355, 0.040814, 1.964631], [0.000313, 1.6e-05, 9.937674], [-0.011661, 0.002738, 17.870401], [2.81006, 2.846552, 2.01742], [2.851687, 2.852016, 9.937674], [2.807278, 2.84931, 17.871483], [1.429179, 1.437723, 3.996743], [1.425997, 1.425993, 11.925422], [1.440487, 1.392537, 19.917648], [4.276632, 1.44195, 3.969317], [4.277997, 1.426007, 11.924995], [4.255939, 1.427938, 19.843361], [1.413856, 4.300803, 3.979074], [1.426003, 4.277993, 11.925422], [1.423811, 4.300229, 19.897554], [4.290262, 4.303809, 3.953402], [4.278003, 4.278007, 11.924995], [4.232357, 4.307125, 19.84235], [5.697687, 0.006572, 5.961278], [-0.000313, -1.6e-05, 13.912743], [2.856819, 2.869306, 5.970973], [2.852313, 2.851984, 13.912743], [2.900253, 2.851435, 21.806879], [-0.009431, -0.009419, -0.001335], [0.0, -0.0, 7.950139], [0.090045, 0.002399, 15.885283], [2.852, 2.852, 7.950139], [2.940214, 2.854137, 15.897594], [0.004227, -0.086707, 3.988764], [-0.0, -0.0, 11.925209], [0.068086, 0.015593, 19.851101], [2.848992, 2.75581, 3.957712], [2.852, 2.852, 11.925209], [2.929462, 2.87282, 19.876873], [2.859504, -0.035146, 1.98389], [2.852034, -8.9e-05, 9.937674], [2.890502, 0.008026, 17.84982], [-0.003719, 2.827132, 1.988055], [-3.4e-05, 2.851911, 9.937674], [0.04172, 2.85825, 17.868688], [2.854084, -0.023907, 5.968593], [2.851966, 8.9e-05, 13.912743], [-0.001377, 2.830508, 5.968743], [3.4e-05, 2.852089, 13.912743], [0.01718, 2.881202, 21.888782], [1.147148, 1.714688, 23.925296], [1.102914, 1.729673, 31.787123], [1.101536, 1.710072, 39.917106], [3.964021, 1.112405, 23.941634], [3.936752, 1.066499, 32.052924], [3.933915, 1.045311, 40.175117], [4.225678, 1.296338, -0.150323], [1.768438, 4.607916, 23.822994], [1.76543, 4.588089, 31.976982], [1.765875, 4.569974, 40.099393], [4.542556, 4.020176, 24.182878], [4.599268, 3.924914, 32.242783], [4.602325, 3.900571, 40.358398], [4.416237, 4.213136, -0.043686], [0.192153, 0.082897, 25.955091], [0.206939, 0.150564, 34.058171], [0.192252, 0.120659, 42.183571], [2.687746, 2.768206, 26.087348], [2.662366, 2.69865, 34.153314], [2.673159, 2.68964, 42.270656], [1.528672, 1.443625, 28.17306], [1.517583, 1.424172, 36.296699], [1.521498, 1.389035, 44.385247], [4.262029, 1.521295, 27.922954], [4.246835, 1.487852, 36.039797], [4.24641, 1.465929, 44.159776], [1.453908, 4.165108, 28.03945], [1.45462, 4.146971, 36.111766], [1.436719, 4.114735, 44.223955], [4.176466, 4.247381, 27.788817], [4.183872, 4.210651, 35.854864], [4.17412, 4.195792, 44.008804], [5.582725, 5.682236, 21.779738], [5.491153, 5.51325, 29.984048], [5.494516, 5.484259, 38.093392], [5.556965, 5.539111, 46.238848], [3.045017, 2.937466, 29.894937], [3.03909, 2.936173, 37.998249], [2.991235, 2.897628, 46.079673], [0.019285, 0.000388, 23.909209], [-0.000909, -0.024706, 32.014953], [-0.003384, -0.045741, 40.137007], [2.84814, 2.848004, 24.000097], [2.851091, 2.827294, 32.014953], [2.851658, 2.809205, 40.129517], [2.852268, 2.851659, -0.074194], [0.004778, -0.010492, 27.970342], [-0.001272, -0.034589, 36.075782], [-0.004875, -0.060951, 44.201785], [2.85885, 2.849305, 27.991713], [2.850728, 2.817411, 36.075782], [2.841811, 2.788759, 44.180025], [2.852404, -0.018496, 26.002497], [2.842026, -0.039437, 34.11669], [2.83705, 5.646003, 42.239628], [0.027269, 2.812565, 26.055887], [0.029437, 2.778579, 34.149025], [0.024948, 2.754974, 42.271965], [2.899221, 0.039762, 21.877315], [2.865944, -0.006318, 29.918163], [2.859429, -0.02974, 38.034874], [2.853951, -0.06896, 46.151739], [5.674416, 2.881289, 29.892192], [5.672018, 2.856244, 38.002538], [5.683088, 2.802902, 46.152901]]}}, "run_times": ["r²SCAN relaxation of a strained layer in the DFT code, 4 runs (20 atoms): 40 to 143 s each on 16 vCPUs (AMD EPYC, Intel Xeon).", "r²SCAN bands and permittivity of a strained layer in the DFT code, 2 runs (20 atoms): 105 to 108 s each on 16 vCPUs (AMD EPYC, Intel Xeon).", "r²SCAN, HSE06, dielectric-dependent hybrid and spin–orbit levels of a strained layer in the DFT code, 2 runs (20 atoms): 87 to 221 s each on 16 vCPUs (AMD EPYC).", "r²SCAN relaxation of the superlattice (120 atoms): 319 s on 16 vCPUs (Intel Xeon)."]}